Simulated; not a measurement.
{"formula": "MoPd2Au", "space_group": "P4/mmm", "property": "electric field gradients and quadrupole couplings", "method": {"name": "r²SCAN", "program": "our DFT code", "known_error": "These runs use's own PAW data, which differ from the ground state's."}, "notes": ["The gradients are for atoms at rest. Vzz is the tensor's principal value of largest size. A coupling is the size of eQVzz/h, for the isotope's tabulated quadrupole moment Q (Stone, IAEA, INDC(NDS)-0833, 2021).", "Spin–orbit coupling is left out, which can move the gradients at and beside Au. In our tests it moved some heavy elements' by next to nothing, and Bi's in Bi₂Se₃ by over half."], "caution": "Some of these results are doubtful; see the notes after them.", "values": {"sites": {"Mo": {"Vzz_1e21_V_per_m2": 0.58, "asymmetry": 0.0, "isotope": "95Mo", "quadrupole_coupling_size_MHz": 0.306, "highest_NQR_line_MHz": 0.092}, "Pd": {"Vzz_1e21_V_per_m2": -0.37, "asymmetry": 0.0, "isotope": "105Pd", "quadrupole_coupling_size_MHz": 5.83, "highest_NQR_line_MHz": 1.75}, "Au": {"Vzz_1e21_V_per_m2": 10.6, "asymmetry": 0.0, "Vzz_axis": "along c", "isotope": "197Au", "quadrupole_coupling_size_MHz": 140, "highest_NQR_line_MHz": 70.0}}}, "structure": {"cell": {"a": 2.769, "c": 8.123}, "sites": [["Mo", "1a", 0, 0, 0], ["Pd", "2h", 0.5, 0.5, 0.2358], ["Au", "1b", 0, 0, 0.5]], "relaxed_in": "r²SCAN", "starting_structure": "a calculated one from the Open Quantum Materials Database"}, "ground_state": {"method": "r²SCAN", "program": "our DFT code", "energy_above_hull_meV_per_atom": 0, "magnetic_order": "none"}, "notes_on_the_results": {"notes": ["By Löwdin's projections in our DFT code, Au's d orbitals hold 9.73 electrons, and dxy + dx²−y² − (dxz + dyz)/2 − dz² is −0.01, with z along the axis of Vzz. These counts move charge from anions to cations, so they compare only between sites with like neighbours, and to about 0.03 electron. A positive imbalance makes Vzz more positive, but uneven p orbitals, which aren't counted, often outweigh it.", "The gradient at Pd is what is left of large parts that cancel. In our repeats of gradients over 0.3 × 10²¹ V/m² that passed our other checks, our DFT code's and VASP's sizes differed by over a quarter at 3 of 36 sites of Pd.", "The gradient at Au is less sure than the known error says. Those of linear gold(I) were 11 to 38% too small, and those of square-planar gold(III) up to 1.9 mm/s off, most of all where the measured one is near zero.", "At Mo and Pd, a coarser mesh of k-points may change the gradient by up to a quarter, or by 0.04 × 10²¹ V/m² where it is small."]}, "run_times": {"this_property": ["Our DFT code, r²SCAN single point with electric field gradients (4 atoms, 15,876 k-points): 1.8 min on 4 vCPUs (Intel Xeon).", "Our DFT code, r²SCAN single point with electric field gradients on a coarser k-mesh as a check (4 atoms, 6,174 k-points): 31 s on 4 vCPUs (Intel Xeon).", "Our DFT code, r²SCAN single point (4 atoms, 3,380 k-points): 23 s on 4 vCPUs (AMD EPYC).", "Together these used 11 vCPU-minutes."]}}